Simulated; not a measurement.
{"formula": "Pt2Zn4GaAl", "space_group": "P-6m2", "property": "plasma frequency and Fermi velocity", "method": {"name": "r²SCAN", "program": "The DFT code and BoltzTraP2 26.3.1", "known_error": "In our tests on 28 metals, its plasma frequencies missed the measured ones by 13% in the median and were mostly too high, most of all in the magnets Fe and FeSn, at 1.7 and 2.6 times the measured."}, "notes": ["BoltzTraP2 interpolated the bands from 150 irreducible k-points. The sums over the Fermi surface are at 300 K, without spin–orbit coupling. The plasma frequency is Drude's, unscreened. All electrons are taken to have one mean free path λ, which isn't calculated. Correlations that make electrons heavier are left out."], "structure": {"cell": {"a": 4.231, "c": 8.018}, "sites": [["Pt", "1a", 0, 0, 0], ["Pt", "1d", "1/3", "2/3", 0.5], ["Zn", "2g", 0, 0, 0.3275], ["Zn", "2h", "1/3", "2/3", 0.1756], ["Ga", "1e", "2/3", "1/3", 0], ["Al", "1f", "2/3", "1/3", 0.5]], "relaxed_in": "r²SCAN", "starting_structure": "a calculated one from the Open Quantum Materials Database"}, "values": {"plasma_frequency_eV": 5.96, "rms_fermi_velocity_1e5_m_per_s": 10.1, "resistivity_times_mean_free_path_1e-16_ohm_m2": 14.5, "lowest_plasma_frequency_eV": 4.15, "highest_plasma_frequency_eV": 6.69, "resistivity_times_mean_free_path_along_best_axis_1e-16_ohm_m2": 12.0, "resistivity_times_mean_free_path_along_worst_axis_1e-16_ohm_m2": 24.9}, "ground_state": {"method": "r²SCAN", "program": "dft", "energy_above_hull_meV_per_atom": 21, "magnetic_order": "none"}, "notes_on_the_results": {"notes": ["The plasma frequency is 6.69 eV in the ab plane and 4.15 along c, with a root mean square of 5.96. On their own k-mesh, these sums have 0.21 states per eV and atom at the Fermi level.", "The resistivity times λ is 12.0 × 10⁻¹⁶ Ω m² in the ab plane and 24.9 along c, with a harmonic mean of 14.5."]}, "run_times": {"this_property": ["r²SCAN single point with band energies, 2 runs (8 atoms, 405 k-points): 14 s (bands at 64 k-points) and 23 s (bands at 150 k-points) on 4 vCPUs (AMD EPYC).", "r²SCAN single point with band energies (8 atoms, 405 k-points, bands at 320 k-points): 16 s on 16 vCPUs (AMD EPYC).", "BoltzTraP2, band interpolation and Boltzmann transport, 2 runs (8 atoms, 5 bands): 9 s (64 irreducible k-points) and 11 s (150 irreducible k-points) on 4 vCPUs (Intel Xeon).", "Together these used 8.1 vCPU-minutes."]}}